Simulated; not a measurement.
{"formula": "C8H6Br2CdN4", "space_group": "Cmcm", "property": "one free layer's structure and bands, and the energy to peel it off the crystal", "method": {"name": "r²SCAN+rVV10, with HSE06 for the gap that is marked so", "program": "dft", "known_error": "In our tests its exfoliation energies lay within the wide scatter of measurements for three crystals and 35% under the one measurement for a fourth, the gaps of 11 monolayers were on average a fifth narrower than tunnelling spectra give on a substrate (which itself narrows them), and the ionisation energies of three dichalcogenides were within 0.15 eV of the usual values on a substrate, so that with the narrow gaps their affinities came out 0.4 to 0.6 eV too large, while wide-gap BN's ionisation energy was 1.5 eV too small. Those tests were all without HSE06."}, "notes": ["X lies along the layer's a, and Y along its b.", "The layer's values leave out spin–orbit coupling.", "The shortest contact between the crystal's layers is H–H.", "The layer was relaxed with about 14 Å of vacuum between its images, keeping its symmetry, and wasn't tested for distortions or unstable vibrations. Its cell is converged to about 0.3% by its stress, with any steps made between relaxations in fixed cells.", "The space group and the ground state are the bulk crystal's, as are the sizes of the errors in the later notes, though their warnings about the method hold for the layer too.", "The remaining notes are on the crystal's structure and ground state.", "The gap in r²SCAN+rVV10 is typically 20 to 30% too narrow, by our tests."], "caution": "Some of these results are doubtful; see the notes after them.", "values": {"exfoliation_energy_meV_per_Å2": 25.8, "exfoliation_energy_meV_per_atom": 56, "layer_band_gap_eV": 0.75, "layer_gap_is_direct": true, "layer_valence_top_at": "Y", "layer_conduction_bottom_at": "Y", "layer_band_gap_hse06_eV": 1.51, "layer_ionisation_energy_eV": 5.31, "layer_electron_affinity_eV": 4.56, "layer_magnetic_order": "none", "layer_thickness_between_outermost_nuclei_Å": 4.77, "layer_strain_when_freed_percent": {"least": -1.1, "greatest": 1.1}, "layer_spacing_in_the_crystal_Å": 5.93, "shortest_contact_between_layers_Å": 2.28}, "structure": {"free_layer": {"layer_group_in_its_standard_setting": "pmma", "cell": {"a": 7.717, "b": 11.829, "gamma": 90.0}, "columns": ["element", "x", "y", "height_Å"], "atoms": [["Cd", 0.25, 0.0, -0.096], ["Cd", 0.75, 0.0, 0.096], ["C", 0.75, 0.3731, -1.396], ["C", 0.75, 0.6269, -1.396], ["C", 0.75, 0.2562, -1.276], ["C", 0.75, 0.7438, -1.276], ["C", 0.25, 0.3755, -0.961], ["C", 0.25, 0.6245, -0.961], ["C", 0.75, 0.4377, -0.235], ["C", 0.75, 0.5623, -0.235], ["C", 0.25, 0.4377, 0.235], ["C", 0.25, 0.5623, 0.235], ["C", 0.75, 0.3755, 0.961], ["C", 0.75, 0.6245, 0.961], ["C", 0.25, 0.2562, 1.276], ["C", 0.25, 0.7438, 1.276], ["C", 0.25, 0.3731, 1.396], ["C", 0.25, 0.6269, 1.396], ["N", 0.25, 0.2636, -1.029], ["N", 0.25, 0.7364, -1.029], ["N", 0.75, 0.2045, -0.093], ["N", 0.75, 0.7955, -0.093], ["N", 0.25, 0.2045, 0.093], ["N", 0.25, 0.7955, 0.093], ["N", 0.75, 0.2636, 1.029], ["N", 0.75, 0.7364, 1.029], ["H", 0.75, 0.4107, -2.383], ["H", 0.75, 0.5893, -2.383], ["H", 0.75, 0.2002, -2.133], ["H", 0.75, 0.7998, -2.133], ["H", 0.25, 0.4161, -1.931], ["H", 0.25, 0.5839, -1.931], ["H", 0.75, 0.4161, 1.931], ["H", 0.75, 0.5839, 1.931], ["H", 0.25, 0.2002, 2.133], ["H", 0.25, 0.7998, 2.133], ["H", 0.25, 0.4107, 2.383], ["H", 0.25, 0.5893, 2.383], ["Br", 0.5054, 0.0, -1.941], ["Br", 0.9946, 0.0, -1.941], ["Br", 0.0054, 0.0, 1.941], ["Br", 0.4946, 0.0, 1.941]], "relaxed_in": "r²SCAN+rVV10"}, "bulk_crystal": {"cell": {"a": 11.702, "b": 11.861, "c": 7.804}, "sites": [["Cd", "4c", 0, 0.0101, 0.25], ["C", "8g", 0.0629, 0.4904, 0.25], ["C", "8g", 0.1264, 0.3916, 0.25], ["C", "8g", 0.1266, 0.5909, 0.25], ["C", "8g", 0.2446, 0.4008, 0.25], ["N", "8g", 0.2017, 0.9996, 0.25], ["N", "8g", 0.2398, 0.5955, 0.25], ["H", "8g", 0.0855, 0.6727, 0.25], ["H", "8g", 0.0886, 0.3084, 0.25], ["H", "8g", 0.2014, 0.8269, 0.25], ["Br", "8f", 0, 0.1651, 0.5079]], "relaxed_in": "r²SCAN+rVV10", "starting_structure": "a measured one from the Crystallography Open Database"}}, "ground_state": {"method": "r²SCAN+rVV10", "program": "dft", "energy_above_hull_meV_per_atom": 310, "magnetic_order": "none"}, "notes_on_the_results": {"notes": ["Where the edges lie is less sure than the gap, since other valleys may come close.", "In HSE06, by the DFT code, at the same positions and without spin–orbit coupling, the layer's gap is 1.51 eV, direct or nearly so. The crystal's gap in HSE06 is 2.79 eV."]}, "run_times": {"this_property": ["r²SCAN+rVV10 single point, 2 runs (42 atoms): 9 s (30 k-points) and 12 s (6 k-points, cell with vacuum) on 16 vCPUs (AMD EPYC).", "r²SCAN+rVV10 relaxation in a fixed cell, 5 runs (42 atoms, 6 k-points, cell with vacuum): from 21 s (4 steps) to 36 s (10 steps) on 16 vCPUs (AMD EPYC), summing to 2.3 min.", "r²SCAN+rVV10 single point, 10 runs (42 atoms): from 6 s (30 k-points) to 15 s (12 k-points, cell with vacuum) on 16 vCPUs (AMD EPYC), summing to 94 s.", "r²SCAN+rVV10 relaxation in a fixed cell, 3 runs (42 atoms, 30 k-points): from 13 s (6 steps) to 19 s (8 steps) on 16 vCPUs (AMD EPYC), summing to 51 s.", "r²SCAN+rVV10 single point with band energies, 2 runs (42 atoms, 12 k-points, cell with vacuum): 45 s (bands at 48 k-points) and 74 s (bands at 81 k-points) on 16 vCPUs (AMD EPYC).", "HSE06 single point with band energies (42 atoms, 4 k-points, bands at 1 k-point, cell with vacuum): 30 s on 32 vCPUs (AMD EPYC).", "HSE06 single point with band energies (42 atoms, 3×3×3 k-mesh, bands at 1 k-point): 35 s on 16 vCPUs (AMD EPYC).", "Together these used 2.3 vCPU-hours."]}}